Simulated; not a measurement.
{"material": "YPt₂ on CdSe(0001)", "family": "metallic compounds on III–V and II–VI semiconductors", "design": {"semiconductor": "CdSe", "face": "(0001)", "contact": "YPt2"}, "name": "YPt₂ on CdSe(0001)", "semiconductor": "CdSe", "semiconductor_face": "(0001)", "contact": "YPt2", "contact_structure": "relaxed from COD 2310882", "contact_space_group": "Fd-3m", "spin": "none, so any magnetic order is left out", "terminating_element": null, "segregated_element": null, "method": "Periodic cells of alternating semiconductor and contact, each with two interfaces and its own orientation of the contact, which takes the strain. The learned potential PET-MAD chose each cell's endings and arrangement. Our DFT code then relaxed all but the semiconductor's middle in r²SCAN (PAW, 480 eV). A barrier joins r²SCAN's Fermi level to the bulk's HSE06 band edges through the electrostatic potential in that middle, with spin–orbit coupling in the valence edge. It is the named face's, and the interface energy is the mean of that face's and the opposite one's. The interface energy is against the bulk semiconductor and the strained contact, whose strain energy is the learned potential's, at the chemical potentials given, which are in the middle of any range that is left free, and against the pure element for any added atoms. That with no reservoir has each cell at the potentials that favour it least, of those that the two crystals allow. A relaxation has settled once its forces are under 0.12 eV/Å and the next step promises under 0.03 eV, or once they are under 0.35 eV/Å and two steps have gained under 0.03 eV.", "check_against_measurements": {"summary": "This method failed its comparison with measurements on such contacts. Against 47 published barriers of cleanly laid contacts on III–V crystals, nearly all pure metals and two on an antimony-covered face, it was 0.30 eV off (root mean square), and 0.19 eV too low on average. The difference between two contacts on one crystal was 0.22 eV off, which is worse than the 0.17 eV of predicting none, though the difference between two semiconductors under one metal did beat that. These compounds, the ordered alloys and interface energies are unchecked. So these values are this method's, and aren't known to be a real contact's.", "properties": {}}, "notes": ["on this polar face the barrier is rough, as the potential's slope in the semiconductor's middle is followed in a straight line to the face", "every interface is clean and at 0 K; the search lets the outer 3 to 4 Å of each crystal mix, which for a reactive metal can take up most or all of the contact, as that may be only 11 Å thick", "the search is short and can miss the lowest arrangement, and the barriers have no image lowering or band bending", "the k-mesh is shifted to leave out the zone's centre, so states at a band's very edge aren't sampled; a negative barrier means that the Fermi level lies in the band, and its size is rough", "VASP supplied the band edges' small steps from the k-mesh to the true extrema, and the spin–orbit shift", "the search could add or remove outer atoms, so the element that meets the contact needn't be the one that usually ends this face", "the comparison with measurements above has no II–VI crystal; in a separate one, electron barriers on ZnS, ZnTe and CdTe were nearly 0.4 eV too low"], "caution": "Some of these results are doubtful; see the notes after them.", "electron_barrier_eV": -0.44, "hole_barrier_eV": 1.85, "hse06_band_gap_eV": 1.41, "interface_energy_J_per_m2": -0.02, "interface_energy_with_no_reservoir_J_per_m2": 0.88, "values_are": "means over the cells", "cells_without_a_result": 0, "barrier_standard_error_eV": 0.14, "barrier_standard_error_is": "from the 0.14 eV by which such a contact's cells usually scatter", "chemical_potentials_against_the_elements_eV": {"Cd": -0.76, "Se": -0.76, "Y": -1.78, "Pt": -0.89}, "cells": [{"contact_face": "(100)", "contact_strains_percent": [-1.6, -5.3], "area_angstrom2": 81.8, "formula": "Cd35Pt34Se40Y20", "electron_barrier_eV": -0.44, "hole_barrier_eV": 1.85, "interface_energy_J_per_m2": -0.02, "rough_electron_barrier_at_the_opposite_face_eV": -0.03, "k_mesh": [4, 4, 1], "largest_force_eV_per_angstrom": 0.117, "relaxation_settled": true, "thickest_mixed_layer_angstrom": 1.8, "contact_atoms": 54, "contact_atoms_over_3.6_angstrom_from_the_semiconductors": 31, "structure_from_the_learned_potential": {"lattice_angstrom": [[0.0, 7.528, 0.0], [-10.865, -3.764, 0.0], [2.802, -0.439, 39.493]], "species": ["Pt", "Pt", "Pt", "Pt", "Pt", "Pt", "Y", "Y", "Pt", "Pt", "Pt", "Pt", "Pt", "Y", "Pt", "Y", "Cd", "Se", "Se", "Cd", "Y", "Y", "Se", "Se", "Se", "Cd", "Cd", "Cd", "Se", "Se", "Se", "Se", "Se", "Cd", "Cd", "Cd", "Cd", "Cd", "Se", "Se", "Se", "Se", "Se", "Cd", "Cd", "Cd", "Cd", "Cd", "Se", "Se", "Se", "Se", "Se", "Cd", "Cd", "Cd", "Cd", "Cd", "Se", "Se", "Se", "Se", "Se", "Cd", "Cd", "Cd", "Cd", "Cd", "Se", "Se", "Se", "Se", "Se", "Cd", "Cd", "Cd", "Cd", "Cd", "Se", "Se", "Se", "Se", "Se", "Cd", "Cd", "Cd", "Cd", "Cd", "Se", "Se", "Se", "Se", "Se", "Y", "Y", "Y", "Y", "Pt", "Pt", "Pt", "Y", "Pt", "Pt", "Pt", "Pt", "Pt", "Pt", "Pt", "Y", "Y", "Y", "Pt", "Pt", "Pt", "Pt", "Pt", "Pt", "Y", "Y", "Y", "Pt", "Pt", "Pt", "Pt", "Pt", "Pt", "Y", "Y", "Y"], "cartesian_positions_angstrom": [[-10.418, -2.267, -17.998], [-5.157, -0.606, -17.92], [-7.156, 1.18, -17.938], [-3.418, 4.991, -17.636], [-1.497, 3.171, -17.54], [-8.685, 3.312, -17.611], [-7.857, -1.426, -16.842], [-3.879, 2.455, -16.202], [-1.156, 0.746, -15.99], [-8.785, 1.184, -15.711], [-5.409, 5.2, -15.746], [-3.508, -0.381, -15.845], [-6.658, 2.846, -15.791], [-1.396, 5.218, -15.415], [-10.44, -0.9, -15.571], [-9.574, 3.776, -14.81], [-5.922, 0.406, -14.844], [-7.327, -2.114, -13.962], [-3.215, 3.744, -13.652], [-2.563, 0.739, -13.613], [-8.748, 0.182, -12.97], [-5.832, 3.371, -12.99], [-10.71, -1.737, -12.998], [0.027, 5.804, -12.845], [-6.195, 0.834, -12.095], [-1.407, 3.796, -11.696], [-0.96, 0.18, -11.278], [-3.765, 0.242, -11.22], [-6.49, 3.8, -9.721], [-2.18, 3.748, -9.263], [-8.74, 0.02, -9.65], [0.111, 0.047, -8.977], [-4.396, -0.05, -8.778], [-10.742, -1.099, -8.364], [-6.748, -1.367, -8.461], [-8.47, 2.399, -8.475], [-2.076, 6.249, -8.317], [-4.551, 2.607, -8.395], [-10.865, -1.255, -5.757], [-6.519, -1.255, -5.757], [-8.692, 2.509, -5.757], [-2.173, 6.273, -5.757], [-4.346, 2.509, -5.757], [-8.692, 0.0, -4.877], [-4.346, 0.0, -4.877], [-6.519, 3.764, -4.877], [0.0, 0.0, -4.877], [-2.173, 3.764, -4.877], [-8.692, 0.0, -2.212], [-4.346, 0.0, -2.212], [-6.519, 3.764, -2.212], [0.0, 0.0, -2.212], [-2.173, 3.764, -2.212], [-10.865, -1.255, -1.332], [-6.519, -1.255, -1.332], [-8.692, 2.509, -1.332], [-2.173, 6.273, -1.332], [-4.346, 2.509, -1.332], [-10.865, -1.255, 1.332], [-6.519, -1.255, 1.332], [-8.692, 2.509, 1.332], [-2.173, 6.273, 1.332], [-4.346, 2.509, 1.332], [-8.692, 0.0, 2.212], [-4.346, 0.0, 2.212], [-6.519, 3.764, 2.212], [0.0, 0.0, 2.212], [-2.173, 3.764, 2.212], [-8.692, 0.0, 4.877], [-4.346, 0.0, 4.877], [-6.519, 3.764, 4.877], [0.0, 0.0, 4.877], [-2.173, 3.764, 4.877], [-10.865, -1.255, 5.757], [-6.519, -1.255, 5.757], [-8.692, 2.509, 5.757], [-2.173, 6.273, 5.757], [-4.346, 2.509, 5.757], [-10.825, -1.267, 8.414], [-6.513, -1.228, 8.488], [-8.67, 2.542, 8.447], [-2.131, 6.225, 8.42], [-4.445, 2.466, 8.452], [-2.208, 3.689, 9.101], [-6.544, 3.805, 9.384], [-10.845, -3.755, 9.287], [-4.266, -0.033, 9.289], [-8.702, 0.033, 9.273], [-2.292, 2.902, 11.669], [-0.342, 7.415, 11.905], [-6.755, 4.23, 12.083], [-4.2, -0.778, 11.934], [-8.865, 0.582, 11.964], [-0.622, 4.748, 12.834], [-4.142, 4.035, 13.349], [-9.018, 3.537, 13.564], [-6.696, -0.526, 13.296], [-4.221, 0.951, 13.78], [-9.582, -1.008, 13.859], [-6.433, 2.535, 13.994], [-1.364, 1.555, 14.196], [-2.584, 6.376, 13.901], [-2.064, 4.263, 15.498], [-9.804, -2.756, 15.88], [-6.052, 0.807, 15.918], [-0.617, 6.487, 15.734], [-3.962, 2.458, 15.9], [-7.714, -1.245, 15.848], [-6.81, 3.614, 16.57], [-3.442, -0.408, 16.457], [-10.266, 0.09, 16.438], [-0.496, 0.648, 17.997], [-7.715, 0.693, 17.989], [-3.975, 4.488, 17.637], [-9.478, 2.663, 17.621], [-5.929, -1.227, 17.745], [-2.021, 2.759, 17.77], [-8.632, -1.963, 18.822], [-5.024, 1.641, 18.744], [-1.392, 5.496, 18.733], [-9.702, 0.898, 19.782], [-5.739, 4.411, 19.637], [-2.418, 0.906, 19.741], [-0.423, 2.572, 19.936], [-7.762, 2.782, 19.702], [-4.062, -1.123, 19.571], [-7.219, 0.296, 21.147], [-3.156, 3.529, 20.861], [-10.379, 3.522, 20.953]]}, "structure_relaxed_in_r2scan": {"lattice_angstrom": [[0.0, 7.528, 0.0], [-10.865, -3.764, 0.0], [2.777, -0.421, 39.556]], "species": ["Pt", "Pt", "Pt", "Pt", "Pt", "Pt", "Y", "Y", "Pt", "Pt", "Pt", "Pt", "Pt", "Y", "Pt", "Y", "Cd", "Se", "Se", "Cd", "Y", "Y", "Se", "Se", "Se", "Cd", "Cd", "Cd", "Se", "Se", "Se", "Se", "Se", "Cd", "Cd", "Cd", "Cd", "Cd", "Se", "Se", "Se", "Se", "Se", "Cd", "Cd", "Cd", "Cd", "Cd", "Se", "Se", "Se", "Se", "Se", "Cd", "Cd", "Cd", "Cd", "Cd", "Se", "Se", "Se", "Se", "Se", "Cd", "Cd", "Cd", "Cd", "Cd", "Se", "Se", "Se", "Se", "Se", "Cd", "Cd", "Cd", "Cd", "Cd", "Se", "Se", "Se", "Se", "Se", "Cd", "Cd", "Cd", "Cd", "Cd", "Se", "Se", "Se", "Se", "Se", "Y", "Y", "Y", "Y", "Pt", "Pt", "Pt", "Y", "Pt", "Pt", "Pt", "Pt", "Pt", "Pt", "Pt", "Y", "Y", "Y", "Pt", "Pt", "Pt", "Pt", "Pt", "Pt", "Y", "Y", "Y", "Pt", "Pt", "Pt", "Pt", "Pt", "Pt", "Y", "Y", "Y"], "cartesian_positions_angstrom": [[-10.417, -2.297, -18.075], [-5.116, -0.571, -17.984], [-7.161, 1.162, -17.992], [-3.395, 4.997, -17.667], [-1.5, 3.147, -17.59], [-8.65, 3.343, -17.661], [-7.843, -1.415, -16.917], [-3.862, 2.443, -16.248], [-1.146, 0.779, -16.044], [-8.758, 1.261, -15.724], [-5.415, 5.202, -15.848], [-3.492, -0.405, -15.883], [-6.627, 2.83, -15.823], [-1.346, 5.211, -15.439], [-10.374, -0.836, -15.721], [-9.606, 3.814, -14.859], [-5.913, 0.379, -14.87], [-7.342, -2.123, -14.002], [-3.248, 3.82, -13.691], [-2.506, 0.708, -13.665], [-8.78, 0.176, -13.093], [-5.875, 3.295, -13.11], [-10.722, -1.777, -12.878], [0.007, 5.832, -12.821], [-6.251, 0.812, -12.049], [-1.441, 3.807, -11.737], [-0.986, 0.191, -11.226], [-3.789, 0.278, -11.264], [-6.502, 3.799, -9.687], [-2.183, 3.735, -9.267], [-8.746, -0.001, -9.606], [0.101, 0.018, -8.911], [-4.402, -0.047, -8.782], [-10.748, -1.119, -8.38], [-6.742, -1.361, -8.492], [-8.468, 2.39, -8.51], [-2.108, 6.23, -8.348], [-4.539, 2.608, -8.416], [-10.865, -1.255, -5.757], [-6.519, -1.255, -5.757], [-8.692, 2.509, -5.757], [-2.173, 6.273, -5.757], [-4.346, 2.509, -5.757], [-8.692, 0.0, -4.877], [-4.346, 0.0, -4.877], [-6.519, 3.764, -4.877], [0.0, 0.0, -4.877], [-2.173, 3.764, -4.877], [-8.692, 0.0, -2.212], [-4.346, 0.0, -2.212], [-6.519, 3.764, -2.212], [0.0, 0.0, -2.212], [-2.173, 3.764, -2.212], [-10.865, -1.255, -1.332], [-6.519, -1.255, -1.332], [-8.692, 2.509, -1.332], [-2.173, 6.273, -1.332], [-4.346, 2.509, -1.332], [-10.865, -1.255, 1.332], [-6.519, -1.255, 1.332], [-8.692, 2.509, 1.332], [-2.173, 6.273, 1.332], [-4.346, 2.509, 1.332], [-8.692, 0.0, 2.212], [-4.346, 0.0, 2.212], [-6.519, 3.764, 2.212], [0.0, 0.0, 2.212], [-2.173, 3.764, 2.212], [-8.692, 0.0, 4.877], [-4.346, 0.0, 4.877], [-6.519, 3.764, 4.877], [0.0, 0.0, 4.877], [-2.173, 3.764, 4.877], [-10.865, -1.255, 5.757], [-6.519, -1.255, 5.757], [-8.692, 2.509, 5.757], [-2.173, 6.273, 5.757], [-4.346, 2.509, 5.757], [-10.83, -1.259, 8.404], [-6.515, -1.227, 8.455], [-8.671, 2.552, 8.427], [-2.135, 6.238, 8.398], [-4.445, 2.477, 8.427], [-2.212, 3.708, 9.151], [-6.542, 3.809, 9.421], [-10.842, -3.749, 9.33], [-4.275, -0.02, 9.31], [-8.694, 0.04, 9.293], [-2.342, 2.869, 11.675], [-0.354, 7.4, 11.921], [-6.807, 4.24, 12.087], [-4.232, -0.79, 11.906], [-8.831, 0.601, 11.96], [-0.61, 4.696, 12.818], [-4.132, 4.074, 13.386], [-9.038, 3.453, 13.63], [-6.69, -0.515, 13.32], [-4.212, 0.946, 13.753], [-9.563, -1.03, 13.847], [-6.419, 2.568, 13.996], [-1.37, 1.595, 14.284], [-2.525, 6.402, 13.805], [-2.061, 4.287, 15.46], [-9.78, -2.748, 15.908], [-6.057, 0.832, 15.916], [-0.578, 6.497, 15.709], [-3.958, 2.474, 15.88], [-7.661, -1.276, 15.805], [-6.792, 3.634, 16.565], [-3.448, -0.447, 16.368], [-10.237, 0.124, 16.384], [-0.495, 0.638, 18.014], [-7.736, 0.652, 17.973], [-3.951, 4.471, 17.634], [-9.443, 2.665, 17.591], [-5.876, -1.211, 17.72], [-1.944, 2.79, 17.699], [-8.639, -1.964, 18.82], [-5.041, 1.641, 18.728], [-1.39, 5.505, 18.721], [-9.731, 0.889, 19.779], [-5.775, 4.393, 19.581], [-2.493, 0.934, 19.69], [-0.453, 2.544, 19.966], [-7.776, 2.754, 19.712], [-4.048, -1.174, 19.587], [-7.225, 0.324, 21.182], [-3.174, 3.539, 20.876], [-10.362, 3.49, 20.977]]}}], "notes_on_the_results": {"notes": ["in cell 1 the two interfaces together are rich in the semiconductor's anions, as the search could choose among a face's endings and add atoms; a real contact with fewer to draw on could have another barrier", "at electron barriers under 0.16 eV the Fermi level is inside r²SCAN's own conduction band, whose electrons may hold the barrier up", "in its cell the two crystals have mixed, so the interface isn't abrupt: the barrier there is that of the mixed layer found, and not of the contact's own crystal and face, and the interface energy includes the heat of that reaction, as far as this thin cell and short search let it go", "the search could add or remove atoms at the chemical potentials given, as if from a reservoir, and the interface energy includes what that gained; had the two crystals been their only source, with pure elements left over, the same cells would give 0.88 J/m², or less if those elements reacted in turn", "the calculated gap is 0.2 to 0.4 eV narrower than the measured one"]}, "run_times": ["structure search with the learned potential PET-MAD (129 atoms): 695 s on 16 vCPUs (Intel Xeon).", "r²SCAN relaxation in our DFT code (129 atoms): 192 s on 16 vCPUs (AMD EPYC).", "r²SCAN single point in our DFT code (129 atoms): 741 s on 60 vCPUs (AMD EPYC)."]}